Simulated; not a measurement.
{"formula": "ScVSi", "space_group": "P4/nmm", "property": "a calculation that gave no result", "of": {"calculation": "magnetocrystalline anisotropy", "settings": {"functional": "r2SCAN", "self-consistent": false}}, "method": {"name": "magnetocrystalline anisotropy, for the crystal as relaxed in r²SCAN", "program": "dft"}, "caution": "The crystal's structure or ground state is in some doubt; see the notes after the results.", "structure": {"origin_choice": 2, "cell": {"a": 3.722, "c": 7.175}, "sites": [["Sc", "2c", 0.25, 0.25, 0.3506], ["V", "2a", 0.75, 0.25, 0], ["Si", "2c", 0.25, 0.25, 0.7588]], "relaxed_in": "r²SCAN", "starting_structure": "a calculated one from the Alexandria database"}, "ground_state": {"method": "r²SCAN", "program": "dft", "energy_above_hull_meV_per_atom": 2, "magnetic_order": "ferromagnetic", "kind_of_order_is_decided_in_this_method": false}, "notes_on_the_results": {"notes": ["The anisotropy is not settled, since the spins' response to spin–orbit coupling could not be solved.", "The remaining notes are on the crystal's structure and ground state.", "The magnetic order is undecided, since the lowest states are too close to rank with confidence. DFT often gives a metal weak moments that the real one lacks, so this one's may not be real."]}, "run_times": {"this_calculation": ["r²SCAN single point with force-theorem magnetic anisotropy, stopped by an error (6 atoms, 432 k-points, spin-polarised): 15 s on 16 vCPUs (AMD EPYC)."]}}